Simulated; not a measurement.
{"formula": "KUI6", "space_group": "C2/m", "property": "magnetic ground state among collinear orders", "method": {"name": "r²SCAN+rVV10", "program": "dft", "known_error": "On compounds of Ce, Yb and the actinides in our tests, it told rightly whether a magnet has a net moment or is an antiferromagnet in 29 of 41, and gave moments to 30 of 43 that have no magnetic order. Its competing phases and elements may have used any of our builds. Put on one zero, their energies agreed within 0.13 meV per atom in nine of ten, but about one magnetic run in fifty ended in another state."}, "notes": ["The moments are spins alone, and a site's is that within a sphere whose radius is about 0.4 of its atom's shortest bond.", "A label such as I1 counts that element's sites, in the structure's order.", "The values with spin–orbit coupling rest on a further run, with no atom moved and the spins started along c. All the others leave it out. A small change in an actinide's spin doesn't show that the coupling matters little.", "A partly filled 5f shell has several states in r²SCAN, and a calculation can end in one that is up to 0.1 eV per atom above the lowest, with another gap and another ranking of the magnetic orders.", "The moments on uranium are the spins alone, without the orbital moment, which opposes the spin and is usually as large or larger. The real moments on uranium, and their order, may be quite different, or they may vanish.", "r²SCAN puts the filled 5f levels of uranium too high and the empty ones too low, so the real gap may be much wider than r²SCAN's, as it was by 1.5 to 2 eV in our tests of three dioxides."], "caution": "Some of these results are doubtful; see the notes after them.", "structure": {"cell": {"a": 8.327, "b": 12.299, "c": 7.466, "beta": 105.88}, "sites": [["K", "2a", 0, 0, 0], ["U", "2d", 0, 0.5, 0.5], ["I", "4i", 0.2343, 0, 0.684], ["I", "8j", 0.1739, 0.3295, 0.7537]], "relaxed_in": "r²SCAN+rVV10", "starting_structure": "a calculated one from the Alexandria database"}, "values": {"magnetic_order": "antiferromagnetic", "kind_of_order_is_decided_in_this_method": true, "net_moment_μB_per_formula_unit": 0.0, "site_moments_μB": {"U": [1.43, -1.43], "I1": [0.06, -0.06], "I2": [0.06, -0.06]}, "with_spin_orbit": {"sizes_of_spin_moments_μB": {"U": 1.29}}, "without_it_on_the_same_k_points": {"sizes_of_spin_moments_μB": {"U": 1.43}}, "list_of_orders": [{"order": "the ground state's order (spins opposed in all of the U–U pairs at 7.43 Å and none at 7.47 Å)", "energy_meV_per_magnetic_atom": -4.5}, {"order": "spins opposed in half of the U–U pairs at 7.43 Å and all at 7.47 Å", "energy_meV_per_magnetic_atom": -3.1}, {"order": "spins opposed in none of the U–U pairs at 7.43 Å and all at 7.47 Å", "energy_meV_per_magnetic_atom": -3.0}, {"order": "spins opposed in half of the U–U pairs at 7.43 Å and none at 7.47 Å", "energy_meV_per_magnetic_atom": -2.7}, {"order": "parallel spins", "energy_meV_per_magnetic_atom": 0}]}, "ground_state": {"method": "r²SCAN+rVV10", "program": "dft", "energy_above_hull_meV_per_atom": 20}, "notes_on_the_results": {"notes": ["By their coarse meshes of k-points, the list's energies can be several meV off.", "Spins are opposed in all of the U–U pairs at 7.43 Å and in none at 7.47 Å. The spins form alternating (010) layers, 6.1 Å apart. With its spins parallel, the net moment is 1.00 μB per formula unit, which counts the spin outside the spheres too.", "This is the lowest state found from 11 collinear starts. The list's distances and energies, per U, are from rougher runs with fewer k-points, on the structure relaxed from parallel spins. With the full k-points, and relaxed only where that promised a gain, this state lies 4.6 meV per U below parallel spins. Relaxing this order promised next to no gain, so its structure is the one to which the parallel start relaxed. The list leaves out further states, from −2.3 up."]}}